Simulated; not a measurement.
{"formula": "MnRh2Al8", "space_group": "Immm", "property": "magnetic ordering temperature, exchange couplings and magnons", "method": {"name": "r²SCAN linear response, with a classical Monte Carlo", "program": "The DFT code and UppASD 6.0.2"}, "notes": ["The spins are turned slightly, with all the electrons free to relax, and the energy is mapped on E = −Σ J e·e over pairs of unit vectors, so a positive J favours parallel spins.", "The Curie–Weiss temperature is much rougher than an ordering temperature, and can have the wrong sign where couplings compete.", "A coupling's neighbours are the number of such pairs that an atom of its first site has, on average.", "The remaining notes are on the crystal's structure and ground state.", "r²SCAN can give a metal moments that are too large, or that the real one lacks, and can choose the wrong order."], "caution": "Some of these results are doubtful; see the notes after them.", "structure": {"cell": {"a": 3.956, "b": 7.33, "c": 11.187}, "sites": [["Mn", "2a", 0, 0, 0], ["Rh", "4i", 0, 0, 0.3031], ["Al", "4h", 0, 0.1907, 0.5], ["Al", "4j", 0.5, 0, 0.148], ["Al", "8l", 0, 0.2755, 0.1586]], "relaxed_in": "r²SCAN", "starting_structure": "a calculated one from the Alexandria database"}, "values": {"neel_temperature_K": 188, "mean_field_temperature_K": 279, "curie_weiss_temperature_K": 113, "model_keeps_the_order": true, "magnon_bandwidth_meV": 105, "fastest_magnon_speed_km_per_s": 42, "mean_spins_with_what_they_induce_μB": {"Mn": 1.99}, "chief_couplings": [{"pair": "Mn–Mn", "distance_Å": 3.96, "neighbours": 2, "spins": "parallel", "J_meV": 15.5}, {"pair": "Mn–Mn", "distance_Å": 6.97, "neighbours": 8, "spins": "half opposed", "J_meV": 3.1}, {"pair": "Mn–Mn", "distance_Å": 7.91, "neighbours": 2, "spins": "parallel", "J_meV": 5.9}, {"pair": "Mn–Mn", "distance_Å": 8.94, "neighbours": 8, "spins": "half opposed", "J_meV": -3.5}, {"pair": "Mn–Mn", "distance_Å": 10.79, "neighbours": 4, "spins": "opposed", "J_meV": -3.4}, {"pair": "Mn–Mn", "distance_Å": 11.87, "neighbours": 2, "spins": "parallel", "J_meV": 5.4}, {"pair": "Mn–Mn", "distance_Å": 11.87, "neighbours": 4, "spins": "opposed", "J_meV": 0.0}]}, "ground_state": {"method": "r²SCAN", "program": "dft", "energy_above_hull_meV_per_atom": 25, "magnetic_order": "antiferromagnetic"}, "notes_on_the_results": {"notes": ["In this calculation it is a metal.", "All of one atom's couplings add up to: Mn +70.7 meV. In such a sum each counts as positive where it favours this order. The model fades them out between 12 and 24 Å, and each sum is of the faded ones, though the chief couplings are given whole. Pairs that the crystal's symmetry relates have different couplings in this order, which no Heisenberg model on a rigid lattice would give. The couplings are therefore averaged, and then add up to: Mn +72.2 meV. In the model, parallel spins lie 22 meV per spin above this order, with the structure held.", "In the model this order is stable against every small turn, so no spiral, canting or other order lies lower. That is for the averaged couplings. With those that were calculated, a small turn lowers this order's energy. But the DFT code, with all the couplings that its k-mesh gives and none faded out, warned that the order is unstable. So it is doubtful that the order holds, though the model keeps it.", "Couplings that oppose this order cancel 33% of those that favour it. The Monte Carlo's figure is sensitive to errors in that share.", "The magnons are from linear spin-wave theory without anisotropy. The long waves' speed in the slowest direction couldn't be settled. The higher magnons would be broadened by the electrons' spin flips.", "The response is on a k-mesh of 320 points, with a smearing of 0.1 eV.", "A metal's distant couplings converge slowly. In our test on 142 metals of up to 16 atoms, by the force theorem, a k-mesh 1.5 times as fine, with the couplings faded out by 36 Å, changed the mean-field temperature by a median 1%. It changed those stiffnesses and magnon speeds that we would give as values by a median 3%, and one in ten by over 14%, and it reversed the order's stability against small turns in 9 of the metals."]}, "run_times": {"this_property": ["r²SCAN single point (22 atoms, 54 k-points, spin-polarised, light settings): 5 s on 16 vCPUs (AMD EPYC).", "r²SCAN single point with exchange couplings (22 atoms, 320 k-points, spin-polarised): 12 min on 16 vCPUs (Intel Xeon).", "UppASD, classical Heisenberg Monte Carlo temperature scan with the model's ground state and spin waves (2 spins and 354 couplings per cell, supercells of some thousands of spins): 4.6 min on 2 vCPUs (AMD EPYC).", "Together these used 3.3 vCPU-hours."]}}